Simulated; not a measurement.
{"formula": "MnFe3", "space_group": "P-6m2", "property": "plasma frequency and Fermi velocity", "method": {"name": "r²SCAN", "program": "The DFT code and BoltzTraP2 26.3.1", "known_error": "In our tests on 28 metals, its plasma frequencies missed the measured ones by 13% in the median and were mostly too high, most of all in the magnets Fe and FeSn, at 1.7 and 2.6 times the measured."}, "notes": ["BoltzTraP2 interpolated the bands from 325 irreducible k-points. The sums over the Fermi surface are at 300 K, without spin–orbit coupling. The plasma frequency is Drude's, unscreened. All electrons are taken to have one mean free path λ, which isn't calculated. Correlations that make electrons heavier are left out.", "These are the figures of the magnetic order that is given, and can change much with that order.", "The remaining notes are on the crystal's structure and ground state.", "r²SCAN puts the magnetic metals Cr, Fe and Co too low in energy beside many of their compounds, so one that has been made can seem unstable, most of all where that element is among its competing phases.", "r²SCAN can give a metal moments that are too large, or that the real one lacks, and can choose the wrong order."], "caution": "The crystal's structure or ground state is in some doubt; see the notes after the results.", "values": {"plasma_frequency_eV": 6.31, "rms_fermi_velocity_1e5_m_per_s": 4.93, "resistivity_times_mean_free_path_1e-16_ohm_m2": 8.12, "lowest_plasma_frequency_eV": 6.27, "highest_plasma_frequency_eV": 6.33, "resistivity_times_mean_free_path_along_best_axis_1e-16_ohm_m2": 7.54, "resistivity_times_mean_free_path_along_worst_axis_1e-16_ohm_m2": 8.45, "spin_polarisation_of_current_percent": 65}, "structure": {"cell": {"a": 2.607, "c": 8.757}, "sites": [["Mn", "1a", 0, 0, 0], ["Fe", "1b", 0, 0, 0.5], ["Fe", "2h", "1/3", "2/3", 0.25]], "relaxed_in": "r²SCAN", "starting_structure": "a calculated one from the Alexandria database"}, "ground_state": {"method": "r²SCAN", "program": "dft", "energy_above_hull_meV_per_atom": 193, "magnetic_order": "ferromagnetic"}, "notes_on_the_results": {"notes": ["The plasma frequency is 6.33 eV in the ab plane and 6.27 along c, with a root mean square of 6.31.", "The resistivity times λ is 8.45 × 10⁻¹⁶ Ω m² in the ab plane and 7.54 along c, with a harmonic mean of 8.12.", "The mean plasma frequency is 5.73 eV for the majority spin and 2.65 eV for the minority spin, which add in squares. In these sums the two spins have 0.15 and 0.66 states per eV and atom, with root-mean-square velocities of 10.6 and 2.28 × 10⁵ m/s. With one relaxation time, the current's spin polarisation is 65%, in favour of the majority spin.", "The remaining notes are on the crystal's structure and ground state.", "Another structure of this formula, one from the Materials Project in space group P4/mmm, lies 113 meV per atom below the crystal."]}, "run_times": {"this_property": ["r²SCAN single point with band energies (4 atoms, 5,000 k-points, bands at 148 k-points, spin-polarised): 54 s on 4 vCPUs (Intel Xeon).", "r²SCAN single point with band energies, 2 runs (4 atoms, 5,000 k-points, spin-polarised): 11 s (bands at 320 k-points) and 34 s (bands at 325 k-points) on 16 vCPUs.", "BoltzTraP2, band interpolation and Boltzmann transport, 2 runs (4 atoms, 9 bands): 19 s (148 irreducible k-points) and 21 s (325 irreducible k-points) on 4 vCPUs (AMD EPYC).", "Together these used 18 vCPU-minutes."]}}